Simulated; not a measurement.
{"series": "Guests put into the same voids of amorphous TaB₂, in which only the guest changes", "guest": "Mo", "host": "amorphous TaB₂", "what": "One extra Mo atom, put in turn into each cell's roomiest void and the roomiest that lies 4.5 Å or more from that, and the lowest way that was found out of the place in which it comes to rest. That can be the site of a host atom, which it has pushed away. These are single hops, often uphill or with neighbours moving too, and not a path across the film.", "method": "Plane-wave PAW DFT in our DFT code, in neutral cells at the host's own lattice, with a Gaussian smearing of 0.1 eV and no vibrational terms. r²SCAN relaxed the atoms to about 0.025 eV/Å, and ran climbing-image elastic bands to 0.06, at the one k-point (¼, ¼, ¼) and without the program's default test that a top has only one unstable direction. Its energies are single points with a search for lower electronic states, on a shifted 2×2×2 mesh, with a smooth cutoff centred on 510 eV, and are extrapolated to no smearing. PBEsol and RPBE have the same structures, scaled to the host's volume in that functional, with no relaxation or search of their own, so a very low barrier can come out negative. They start from r²SCAN's state, or for a foreign guest from V to Ni afresh, with a moment on it.", "search": "The learned potential PET-MAD-S 1.6 let the guest fall, up to six times, to any lower state that it found within 2 Å or behind a barrier under 0.3 eV. It then pulled it in up to 16 directions until it rested in a well 2 Å or more away, and relaxed up to six of those paths. r²SCAN ran up to four of the lowest. From r²SCAN's start, another learned potential then made bands to up to 32 points around the guest, and r²SCAN ran up to three of the lowest. Where r²SCAN met a lower start, both searches proposed again from there, for up to six rounds in all. r²SCAN's lowest band from the last start that moves the guest 1.8 Å or more is given, with any that ends in a well preferred. In 3 of the voids a like guest's result pointed to a much lower path or site, so its path, or its whole structure with this guest in its place, was tried too, with more rounds from any lower start. ", "definitions": "The solution energy is the cell's with the guest, less the host's and that of an atom of the guest's element. Where the host relaxed to a lower state once the guest was taken out, that state is the reference (host_settled_by_eV). The barrier is the path's top over its start, and the top over the element is the sum of those two. Any settling of the glass along the path counts in its top and end. An element's reference is its crystal, relaxed in each functional: body-centred cubic Mo. A rate is (kT/h) exp(−barrier/kT), with that prefactor assumed, for a guest that is already at the start. It ignores the hop back, and so is no rate of diffusion. Neighbours lie within 0.45 Å of the sum of the two covalent radii. Charges and volumes are Bader's, and are null where the program warned of unstable basins at or beside the guest, and for Be, whose charges proved erratic. Moments are Hirshfeld's, and in a host that is otherwise no magnet a small one on the cell alone may be an artefact. atoms_near lists those within 3.6 Å of the guest, by their x, y and z from it in Å. band is at the one k-point, and gives each image's distance of the guest from its start in Å, and its energy in eV. Of the other bands, an unfinished one was usually stopped as too high, so its top is no saddle, and one to no well ends under 0.05 eV below its top. band's_warnings are the program's own codes. estimated_change_at_a_relaxed_volume_eV comes from the pressures and the bulk modulus, and isn't included in any value.", "lab_check": "This missed its check. It rests on three loose measurements of Cu's activation energy, with a mark of 25% on average. The last probably includes the energy of solution, and our mean top over the element is 58% under it. We found no value that we could use for amorphous Ta–N, Ta–Si–N, Ti–Si–N, W–N or a carbide. In 32 scored cases in metallic glasses the same barrier was on average 53% off, and too low in all. So these single hops' barriers and rates shouldn't be taken for those of long-range diffusion. No solution energy was checked.", "known_errors": "Sites differ, so in nitrides and carbides a case's mean solution energy has a standard error of about 0.24 eV (34% of its typical size), and its mean barrier one of 0.23 eV (18%). In other hosts those are 0.16 eV (26%) and 0.18 eV (16%). A missed path leaves a barrier too high, and a missed site leaves a solution energy too high and usually its barrier too low. A settling of the glass that no run exposed counts as binding, and leaves a solution energy too low. The later rounds of the search lowered the first round's top by over 0.1 eV in 161 of 791 voids. In 5% of hops the motion across the top is chiefly the host's, so the barrier of the guest's own step may differ. In 15 cases, a search twice as hard from another seed moved 90 solution energies by a mean of 0.24 eV (31% of their mean size): 22 down and 14 up by over 0.1 eV, and at worst by 2.0. It moved 88 barriers by a mean of 0.29 eV (22% of their mean size): 22 down and 24 up by over 0.1 eV, and at worst by 2.5. It moved those 15 cases' mean barriers by a mean of 0.16 eV (12% of their mean size). Going from the one k-point to the mesh moved 1309 barriers of voids and vacancies by a mean of 0.05 eV (5% of their mean size), and a 3×3×3 mesh then moved 16 voids' barriers by a mean of 0.02 eV (1% of their mean size). VASP's r²SCAN, on the same structures, differed from 23 barriers by a mean of 0.005 eV (0.5% of their mean size). The test of a top's order left 13 voids' barriers unchanged, 12 of them in metallic glasses. Three more, in trial cells of nitrides, gave no comparison, as the repeat found a lower start. No larger cell was tried.", "the_host": {"cells": "3 periodic cells with no surface, chosen from four or five for a low energy and no strong Bragg peak, though so small a cell can be partly ordered or demixed. Learned potentials quenched them from the melt (NEP89, under 1 GPa, at about 40 K/ps). The learned PET-MAD-S 1.6 annealed each briefly and kept whichever of 520 or more local disturbances, swaps of unlike atoms among them, lowered it, and r²SCAN relaxed it to about zero stress. Such a glass can still settle further, and a deposited film can be more porous, less pure or crystalline.", "atoms_in_a_cell": {"B": 80, "Ta": 40}, "in_r²SCAN_without_spin": {"density_g_cm3": 11.28, "one_cell's_rough_bulk_modulus_GPa": 250, "states_at_the_Fermi_level_per_eV_and_atom": 0.24, "mean_Bader_charges_e": {"B": -0.72, "Ta": 1.44}}}, "over_the_voids": {"solution_energy_eV": {"count": 6, "mean": {"RPBE": 0.09}, "r²SCAN's_range": [-0.18], "r²SCAN's_standard_error": 0.16, "methods'_agreement_beyond_0.05_eV": {"on_each_member's_sign": {"agree": 6, "disagree": 0}, "on_each_pair's_order": {"agree": 11, "disagree": 0, "too_close_to_tell": 4}}}, "barrier_eV": {"count": 6, "mean": {"r²SCAN": 2.74, "PBEsol": 2.76, "RPBE": 2.6}, "r²SCAN's_standard_error": 0.28, "methods'_agreement_beyond_0.05_eV": {"on_each_member's_sign": {"agree": 6, "disagree": 0}, "on_each_pair's_order": {"agree": 13, "disagree": 1, "too_close_to_tell": 1}}}, "top_over_the_element_eV": {"count": 6, "mean": {"r²SCAN": 2.93, "PBEsol": 2.61, "RPBE": 2.68}, "r²SCAN's_range": [3.68], "r²SCAN's_standard_error": 0.26, "methods'_agreement_beyond_0.05_eV": {"on_each_member's_sign": {"agree": 6, "disagree": 0}, "on_each_pair's_order": {"agree": 14, "disagree": 1}}}}, "voids": [{"cell": 1, "doubts": ["Some of these results are doubtful; see the notes after them."], "solution_energy_eV": {"r²SCAN": -0.11, "PBEsol": -0.53, "RPBE": -0.24}, "barrier_eV": {"r²SCAN": 2.98, "PBEsol": 3.02, "RPBE": 2.85}, "top_over_the_element_eV": {"r²SCAN": 2.87, "PBEsol": 2.49, "RPBE": 2.62}, "end_over_start_eV": {"r²SCAN": 0.99, "PBEsol": 0.87, "RPBE": 0.94}, "log10_of_the_hop's_rate_per_s": {"100 °C": {"r²SCAN": -27.4, "PBEsol": -27.9, "RPBE": -25.7, "spread": 2.2}, "400 °C": {"r²SCAN": -9.2, "PBEsol": -9.5, "RPBE": -8.2, "spread": 1.3}}, "in_r²SCAN": {"start's_distance_from_the_void_Å": 0.6, "at_the_start": {"neighbours": {"B": {"count": 9, "shortest_Å": 2.17, "mean_Å": 2.31}, "Ta": {"count": 7, "shortest_Å": 2.63, "mean_Å": 3.05}}, "charge_e": 0.75, "volume_Å³": 12.2, "moment_μB": 0.0, "atoms_near": "B -0.97 -0.01 1.94; B 2.19 -0.24 0.10; B -2.11 0.24 0.62; B 1.59 0.87 1.35; B 1.50 -1.81 0.15; B -1.22 1.62 1.23; B -1.98 -1.19 -0.53; B 0.47 2.12 1.02; B 0.11 1.20 -2.09; Ta 1.31 -1.01 -2.04; Ta 1.96 1.93 -0.82; Ta 0.95 -1.34 2.37; Ta -2.37 0.66 -1.87; B -0.42 -0.01 -3.18; Ta -0.80 2.98 -0.87; Ta -0.38 -3.17 -0.32; Ta -2.25 -1.95 1.77; B -3.51 -0.32 -0.15"}, "host_atoms_displaced_over_1_Å_at_the_start": {}, "rise_in_the_cell's_pressure_on_insertion_GPa": 2.05, "estimated_change_at_a_relaxed_volume_eV": {"solution_energy": -0.05, "barrier": -0.07}, "at_the_top": {"neighbours": {"B": {"count": 9, "shortest_Å": 2.22, "mean_Å": 2.37}, "Ta": {"count": 8, "shortest_Å": 2.63, "mean_Å": 3.16}}, "charge_e": 0.83, "volume_Å³": 13.0, "moment_μB": 0.0}, "moving_most_across_the_top": "Ta, 3.4 Å from the guest", "at_the_end": {"neighbours": {"B": {"count": 8, "shortest_Å": 2.24, "mean_Å": 2.37}, "Ta": {"count": 6, "shortest_Å": 2.85, "mean_Å": 3.05}}, "charge_e": 0.76, "volume_Å³": 13.6, "moment_μB": 0.0}, "jump_Å": 2.99, "neighbours_left_behind": 11, "other_atoms_that_moved_over_1_Å": ["Ta 2.8", "B 1.2"], "band": [[0.0, 0.0], [0.2, 1.98], [0.3, 2.79], [0.2, 2.27], [0.9, 2.41], [2.2, 2.15], [3.0, 1.1]], "other_bands'_tops_eV": ["3.43", "3.43", "4.36 (unfinished)"], "moved_with_spin": false, "rise_in_the_cell's_pressure_from_start_to_top_GPa": 1.01}, "notes_on_the_results": {"doubts": ["The motion across the top is chiefly that of other atoms, so the barrier of the hopping atom's own step may differ."]}}, {"cell": 1, "solution_energy_eV": {"r²SCAN": -0.18, "PBEsol": -0.65, "RPBE": -0.27}, "barrier_eV": {"r²SCAN": 2.6, "PBEsol": 2.65, "RPBE": 2.42}, "top_over_the_element_eV": {"r²SCAN": 2.42, "PBEsol": 1.99, "RPBE": 2.15}, "end_over_start_eV": {"r²SCAN": 2.1, "PBEsol": 2.23, "RPBE": 1.98}, "log10_of_the_hop's_rate_per_s": {"100 °C": {"r²SCAN": -22.3, "PBEsol": -22.9, "RPBE": -19.7, "spread": 3.2}, "400 °C": {"r²SCAN": -6.3, "PBEsol": -6.7, "RPBE": -4.9, "spread": 1.8}}, "in_r²SCAN": {"start's_distance_from_the_void_Å": 0.7, "at_the_start": {"neighbours": {"B": {"count": 9, "shortest_Å": 2.12, "mean_Å": 2.28}, "Ta": {"count": 7, "shortest_Å": 2.8, "mean_Å": 3.06}}, "charge_e": 0.74, "volume_Å³": 11.9, "moment_μB": 0.0}, "host_atoms_displaced_over_1_Å_at_the_start": {}, "rise_in_the_cell's_pressure_on_insertion_GPa": 1.59, "estimated_change_at_a_relaxed_volume_eV": {"solution_energy": -0.03, "barrier": -0.07}, "at_the_top": {"neighbours": {"B": {"count": 7, "shortest_Å": 2.12, "mean_Å": 2.26}, "Ta": {"count": 5, "shortest_Å": 2.61, "mean_Å": 2.83}}, "charge_e": 0.52, "volume_Å³": 13.1, "moment_μB": 0.0, "atoms_near": "B 2.00 -0.35 -0.61; B -1.98 0.98 -0.22; B -1.18 0.80 -1.73; B 1.49 1.49 -0.80; B 1.13 -1.84 -0.79; B 0.08 -2.28 0.53; B -1.31 1.34 1.42; Ta -1.17 -0.93 2.14; Ta 0.49 -0.42 -2.65; Ta -2.04 -1.42 -1.29; B 1.43 2.44 0.58; Ta -0.42 2.80 -0.83; B -0.27 1.16 2.79; Ta 2.23 -1.57 1.37; B 2.55 0.60 -1.79; B 1.33 0.31 2.99; B -1.50 -2.91 0.69; B 2.76 0.66 2.14"}, "moving_most_across_the_top": "Ta, 2.8 Å from the guest", "at_the_end": {"neighbours": {"B": {"count": 8, "shortest_Å": 2.13, "mean_Å": 2.32}, "Ta": {"count": 5, "shortest_Å": 2.54, "mean_Å": 2.86}}, "charge_e": 0.6, "volume_Å³": 13.0, "moment_μB": 0.0}, "jump_Å": 2.26, "neighbours_left_behind": 8, "other_atoms_that_moved_over_1_Å": ["B 1.5", "B 1.4", "Ta 1.2", "B 1.1"], "band": [[0.0, 0.0], [0.0, 1.09], [0.1, 0.71], [0.3, 1.43], [1.1, 2.1], [1.5, 2.42], [1.7, 2.2], [1.7, 2.0], [1.7, 2.13], [1.9, 2.57], [2.3, 2.01]], "other_bands'_tops_eV": ["3.12 (unfinished)", "3.41 (unfinished)", "4.05 (unfinished)", "4.54 (unfinished)"], "moved_with_spin": false, "rise_in_the_cell's_pressure_from_start_to_top_GPa": 1.14}}, {"cell": 2, "doubts": ["Some of these results are doubtful; see the notes after them."], "barrier_eV": {"r²SCAN": 2.98, "PBEsol": 3.02, "RPBE": 2.79}, "end_over_start_eV": {"r²SCAN": 2.46, "PBEsol": 2.58, "RPBE": 2.34}, "log10_of_the_hop's_rate_per_s": {"100 °C": {"r²SCAN": -27.3, "PBEsol": -27.9, "RPBE": -24.8, "spread": 3.1}, "400 °C": {"r²SCAN": -9.2, "PBEsol": -9.5, "RPBE": -7.7, "spread": 1.8}}, "host_settled_by_eV": {"r²SCAN": 0.38}, "in_r²SCAN": {"start's_distance_from_the_void_Å": 0.8, "at_the_start": {"neighbours": {"B": {"count": 8, "shortest_Å": 2.2, "mean_Å": 2.39}, "Ta": {"count": 8, "shortest_Å": 2.63, "mean_Å": 3.01}}, "charge_e": 0.55, "volume_Å³": 13.1, "moment_μB": 0.0}, "host_atoms_displaced_over_1_Å_at_the_start": {"B": 2}, "rise_in_the_cell's_pressure_on_insertion_GPa": 2.43, "estimated_change_at_a_relaxed_volume_eV": {"solution_energy": -0.13, "barrier": -0.13}, "at_the_top": {"neighbours": {"B": {"count": 7, "shortest_Å": 2.2, "mean_Å": 2.43}, "Ta": {"count": 7, "shortest_Å": 2.57, "mean_Å": 3.03}}, "charge_e": 0.4, "volume_Å³": 14.4, "moment_μB": 0.0}, "moving_most_across_the_top": "the guest", "at_the_end": {"neighbours": {"B": {"count": 6, "shortest_Å": 2.13, "mean_Å": 2.31}, "Ta": {"count": 6, "shortest_Å": 2.61, "mean_Å": 2.85}}, "charge_e": 0.36, "volume_Å³": 14.0, "moment_μB": 0.0}, "jump_Å": 2.06, "neighbours_left_behind": 8, "other_atoms_that_moved_over_1_Å": ["B 1.5", "B 1.4", "B 1.2", "B 1.1"], "band": [[0.0, 0.0], [0.4, 0.79], [0.7, 1.15], [0.8, 1.36], [1.0, 1.97], [1.5], [2.1, 2.02]], "other_bands'_tops_eV": ["2.72", "3.38 (unfinished)", "4.90 (unfinished)", "7.77 (unfinished)"], "moved_with_spin": false, "rise_in_the_cell's_pressure_from_start_to_top_GPa": 1.26}, "notes_on_the_results": {"doubts": ["The host settled by 0.4 eV around this guest, so its cell is no longer quite the one that other guests met."]}}, {"cell": 2, "took_the_site_of_a_host_atom": "B", "solution_energy_eV": {"r²SCAN": 0.31, "PBEsol": 0.23, "RPBE": 0.2}, "end_over_start_eV": {"PBEsol": 2.4, "RPBE": 2.23}, "log10_of_the_hop's_rate_per_s": {"100 °C": {"r²SCAN": -29.6, "PBEsol": -32.1, "RPBE": -27.6, "spread": 4.5}, "400 °C": {"r²SCAN": -10.4, "PBEsol": -11.8, "RPBE": -9.3, "spread": 2.5}}, "in_r²SCAN": {"start's_distance_from_the_void_Å": 2.0, "at_the_start": {"neighbours": {"B": {"count": 7, "shortest_Å": 2.15, "mean_Å": 2.23}, "Ta": {"count": 7, "shortest_Å": 2.62, "mean_Å": 2.9}}, "charge_e": 0.51, "volume_Å³": 12.5, "moment_μB": 0.0}, "host_atoms_displaced_over_1_Å_at_the_start": {"B": 6}, "rise_in_the_cell's_pressure_on_insertion_GPa": 4.08, "estimated_change_at_a_relaxed_volume_eV": {"solution_energy": -0.26, "barrier": -0.21}, "at_the_top": {"neighbours": {"B": {"count": 6, "shortest_Å": 2.09, "mean_Å": 2.3}, "Ta": {"count": 7, "shortest_Å": 2.47, "mean_Å": 2.94}}, "charge_e": 0.26, "volume_Å³": 14.0, "moment_μB": 0.0}, "moving_most_across_the_top": "the guest", "at_the_end": {"neighbours": {"B": {"count": 6, "shortest_Å": 2.17, "mean_Å": 2.29}, "Ta": {"count": 7, "shortest_Å": 2.51, "mean_Å": 2.94}}, "charge_e": 0.47, "volume_Å³": 13.5, "moment_μB": 0.0}, "neighbours_left_behind": 7, "other_atoms_that_moved_over_1_Å": ["B 1.4", "B 1.2"], "band": [[0.0, 0.0], [0.0, 0.1], [0.0, 0.23], [0.4, 1.32], [1.3, 1.83], [1.5, 1.73], [1.4, 1.9], [1.5, 2.95], [1.8, 3.3], [2.3, 2.85], [2.5, 2.57]], "other_bands'_tops_eV": ["3.41", "5.72 (unfinished)", "6.90 (unfinished)", "7.77 (unfinished)"], "moved_with_spin": false, "rise_in_the_cell's_pressure_from_start_to_top_GPa": 1.47}}, {"cell": 3, "took_the_site_of_a_host_atom": "B", "barrier_eV": {"PBEsol": 1.36, "RPBE": 1.43}, "end_over_start_eV": {"PBEsol": 1.31, "RPBE": 1.15}, "log10_of_the_hop's_rate_per_s": {"100 °C": {"r²SCAN": -6.7, "PBEsol": -5.5, "RPBE": -6.4, "spread": 1.2}, "400 °C": {"r²SCAN": 2.3, "PBEsol": 2.9, "RPBE": 2.5, "spread": 0.6}}, "in_r²SCAN": {"start's_distance_from_the_void_Å": 1.6, "at_the_start": {"neighbours": {"B": {"count": 8, "shortest_Å": 2.18, "mean_Å": 2.38}, "Ta": {"count": 7, "shortest_Å": 2.63, "mean_Å": 3.1}}, "charge_e": 0.64, "volume_Å³": 13.6, "moment_μB": 0.0}, "host_atoms_displaced_over_1_Å_at_the_start": {"B": 2}, "rise_in_the_cell's_pressure_on_insertion_GPa": 2.53, "estimated_change_at_a_relaxed_volume_eV": {"solution_energy": -0.09, "barrier": 0.0}, "at_the_top": {"neighbours": {"B": {"count": 7, "shortest_Å": 2.19, "mean_Å": 2.42}, "Ta": {"count": 6, "shortest_Å": 2.64, "mean_Å": 2.87}}, "charge_e": 0.42, "volume_Å³": 14.8, "moment_μB": 0.0}, "moving_most_across_the_top": "B, 2.5 Å from the guest", "at_the_end": {"neighbours": {"B": {"count": 7, "shortest_Å": 2.15, "mean_Å": 2.31}, "Ta": {"count": 6, "shortest_Å": 2.58, "mean_Å": 2.92}}, "charge_e": 0.38, "volume_Å³": 14.3, "moment_μB": 0.0}, "jump_Å": 2.03, "neighbours_left_behind": 7, "other_atoms_that_moved_over_1_Å": ["B 1.6", "B 1.0"], "band": [[0.0, 0.0], [0.3, 0.33], [0.7, 0.8], [1.1, 0.61], [1.2, 0.65], [1.4, 1.02], [1.5, 1.54], [1.6], [1.7], [1.9, 1.53], [2.0, 1.44]], "other_bands'_tops_eV": ["2.02 (unfinished)", "2.66 (unfinished)", "3.33 (unfinished)"], "moved_with_spin": false, "rise_in_the_cell's_pressure_from_start_to_top_GPa": 0.04}}, {"cell": 3, "solution_energy_eV": {"PBEsol": -0.54, "RPBE": -0.22}, "barrier_eV": {"PBEsol": 3.21, "RPBE": 3.1}, "top_over_the_element_eV": {"PBEsol": 2.67, "RPBE": 2.88}, "end_over_start_eV": {"PBEsol": 1.4, "RPBE": 1.51}, "log10_of_the_hop's_rate_per_s": {"100 °C": {"r²SCAN": -31.8, "PBEsol": -30.5, "RPBE": -29.0, "spread": 2.8}, "400 °C": {"r²SCAN": -11.6, "PBEsol": -10.9, "RPBE": -10.1, "spread": 1.5}}, "in_r²SCAN": {"start's_distance_from_the_void_Å": 0.6, "at_the_start": {"neighbours": {"B": {"count": 8, "shortest_Å": 2.13, "mean_Å": 2.39}, "Ta": {"count": 7, "shortest_Å": 2.67, "mean_Å": 2.98}}, "charge_e": 0.58, "volume_Å³": 12.9, "moment_μB": 0.0}, "host_atoms_displaced_over_1_Å_at_the_start": {"B": 2}, "rise_in_the_cell's_pressure_on_insertion_GPa": 2.24, "estimated_change_at_a_relaxed_volume_eV": {"solution_energy": -0.07, "barrier": -0.03}, "at_the_top": {"neighbours": {"B": {"count": 6, "shortest_Å": 2.05, "mean_Å": 2.42}, "Ta": {"count": 6, "mean_Å": 2.86}}, "charge_e": 0.5, "volume_Å³": 13.9, "moment_μB": 0.0}, "moving_most_across_the_top": "the guest", "at_the_end": {"neighbours": {"B": {"count": 8, "shortest_Å": 2.15, "mean_Å": 2.33}, "Ta": {"count": 7, "shortest_Å": 2.57, "mean_Å": 3.01}}, "charge_e": 0.6, "volume_Å³": 12.7, "moment_μB": 0.0}, "jump_Å": 3.31, "neighbours_left_behind": 9, "other_atoms_that_moved_over_1_Å": ["B 2.5", "B 1.6", "B 1.5"], "band": [[0.0, 0.0], [0.1, 0.5], [0.9, 2.21], [1.5, 2.95], [1.8, 2.67], [1.7, 2.53], [1.7, 2.5], [1.8, 3.05], [2.4, 3.22], [3.1, 1.51], [3.3, 1.31]], "other_bands'_tops_eV": ["4.14", "4.30", "5.46", "4.65 (unfinished)", "5.78 (unfinished)"], "moved_with_spin": false, "rise_in_the_cell's_pressure_from_start_to_top_GPa": 0.45}}], "run_times": ["a search for paths on the learned potential PET-MAD-S 1.6 (121 atoms): 6,090 s on 16 vCPUs (AMD EPYC).", "r²SCAN relaxations and elastic bands in our DFT code, for a guest in a void, 17 runs (121 atoms): 28 to 148 s each on one H200.", "searches for saddles and their ends with a learned potential, and not DFT, 10 runs (121 atoms): 46 to 191 s each on one shared H100.", "searches for lower electronic states, and single points in r²SCAN, PBEsol and RPBE, in our DFT code, 6 runs (120 to 121 atoms): 27 to 97 s each on one H200.", "a search for paths on the learned potential PET-MAD-S 1.6, 5 runs (121 atoms): 2,343 to 4,250 s each on 4 vCPUs (AMD EPYC).", "r²SCAN relaxations and elastic bands in our DFT code, for a guest in a void, 7 runs (121 atoms): 37 to 111 s each on one H100.", "searches for lower electronic states, and single points in r²SCAN, PBEsol and RPBE, in our DFT code, 4 runs (120 to 121 atoms): 26 to 93 s each on one H100.", "r²SCAN relaxation of an element's crystal in our DFT code (1 atoms): 9 s on 8 vCPUs (AMD EPYC).", "PBEsol relaxation of an element's crystal in our DFT code (1 atoms): 7 s on 8 vCPUs (AMD EPYC).", "RPBE relaxation of an element's crystal in our DFT code (1 atoms): 6 s on 8 vCPUs (AMD EPYC)."]}